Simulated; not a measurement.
{"property": "formation energy and charge levels of a defect in a 2D semiconductor or insulator", "host": "monolayer MoSe₂ (2H)", "formula": "MoSe2", "defect": "an adatom of Ru", "symbol": "Ru_ad", "series": ["Adatoms on monolayer MoSe₂, with what is put in changing", "Monolayers with Ru as an adatom, with the host changing"], "method": "Plane-wave PAW DFT in our DFT code, on a free-standing monolayer that repeats only in its plane, with no symmetry and no vibrations. r²SCAN+rVV10 made 100 rough relaxations in a cell of 48 sites at one k-point, from different sites, remade bonds, random moves and net spins, and from the lowest neutral shapes among 120 relaxations in the learned potential PET-MAD and in another. r²SCAN+rVV10 relaxed the lowest few at each charge in the main cell of 108 sites at Γ, and HSE06, which has no dispersion here, relaxed the lowest few of those, and each charge's shape at the next. r²SCAN+rVV10 also tried HSE06's lowest. rev-vdW-DF2 relaxed only r²SCAN+rVV10's lowest, or failing that HSE06's. Each of these three functionals has its own lattice, which is held. Forces were brought under 0.025 eV/Å. The charges from −2 to +2 were tried. The screened hybrid is a single point on HSE06's structure. It is r²SCAN with a share of exact exchange that follows the sheet's calculated screening, from 6% at short range to 100% at long range. Spin–orbit coupling is only in the values that name it, which are single points with any moment along the normal. Each listed charge's lowest state in the main cell was tested by our DFT code's search for lower electronic states. A charged cell is corrected to a lone defect by our own form of the dielectric-slab correction (after Komsa and others, Phys. Rev. X 4, 031044), with r²SCAN+rVV10's static polarisabilities and the far atoms' potentials.", "lab_check_and_known_error": "This kind missed its lab check for levels, sites and ionisation energies, and passed it for the type of doping. The levels were measured by tunnelling in Mo and W dichalcogenides on substrates, while these sheets are free, and are themselves uncertain by 0.1 to 0.35 eV. With spin–orbit shifts added, HSE06's one-electron levels missed 21 measured depths by 0.30 eV on average (14% of the gap, against a mark of 10%), mostly by being shallower, and ordered 87% of clearly different pairs rightly. Its charge transition levels missed 12 by 0.29 eV (15%), the screened hybrid's by 0.27 (14%), and both ordered only 55% rightly. HSE06 had the measured type of doping in 24 of 26 cases, and the site, shape or spin in 10 of 14, some of them measured on thicker crystals, and two hosts' ionisation energies missed by 3% on average. Before doubtful measurements were set aside those were 25 of 29, 10 of 15 and, for three hosts, 6%. No formation energy was checked against a measurement. In r²SCAN+rVV10, and mostly in Mo and W dichalcogenides, a cell about twice as large moved formation energies and levels by 0.02 eV on average (under 1% of the mean energy or gap), though a shallow carrier's can move by 0.2. In that functional VASP repeated 49 formation energies to 0.02 eV on average (0.7% of their mean size), and 99 levels to under 0.01 eV (0.3% of the gap). In 59 cases from across this kind, a search with three times the starts found an HSE06 state that was over 0.1 eV lower (4% of a typical gap) at 10 of 195 charges, by up to 0.85 eV, though at none in a Mo or W dichalcogenide.", "definitions": "A defect counts as named while its guests stay near their sites and no other atom leaves its own by most of a bond. Other defects of the same atoms, such as swaps, weren't searched in full. Charge transition levels are thermodynamic, between the lowest shapes and spins found at each charge, and include the weakly screened energy of charging a sheet in vacuum. Of the band gaps, only the screened hybrid's and G₀W₀'s have that energy too, so a level just beyond another method's edge (a negative depth) can be inside a free sheet's gap. The screened hybrid's depths can be a few tenths of an eV too large, as its gap is mostly wider than G₀W₀'s and lacks spin–orbit coupling. A substrate or a dielectric would narrow the gap, and make donors and acceptors shallower. A carrier spreads over the cell if its mean weight on the outer half of the atoms is over 60% of that on all. A charge that is only such a carrier isn't counted, and a method that doesn't hold a charge has no value for its levels. A defect that is positive at mid-gap acts as a donor, and one that is negative as an acceptor, while a neutral one may still be a deep trap. There two charges are given where a level lies within 0.1 eV, and a neutral defect's spread carrier counts as given up. The screening length is 2π times the in-plane polarisability. One-electron levels are Kohn–Sham eigenvalues above that method's valence band, aligned by the far atoms with no charge correction. They're among the ten bands on either side of the last filled one, less those that spread over the cell. Without spin or spin–orbit coupling each holds two electrons. HSE06's solid reservoirs have r²SCAN+rVV10's cells, which are scaled to its own minimum unless they hold layers, chains or molecules. In a limit that is rich in one of the host's elements, the monolayer sets the other's, and no further compound is considered. A method in which the monolayer is unstable against its elements has no such limits. Heights count from the bent sheet, and nearest atoms are in Å from the defect's middle, with z along the normal. Moments are Hirshfeld's. A small v is a vacancy.", "notes": ["HSE06 suits metals poorly, so its formation energies that rest on metallic Ru are less sure, though the levels don't rest on that. In HSE06, r²SCAN+rVV10 and rev-vdW-DF2 that metal has a cohesion of about 5.3, 6.7 and 7.2 eV an atom.", "In r²SCAN+rVV10 neutral Ru_ad is metastable, since the same atoms are lower as another defect, which is described at the end. No barrier between them was calculated, and no other neutral value is of that form.", "At the charge +2, HSE06 didn't hold a further hole at the defect.", "In HSE06 the level to the charge -2 lies well inside the conduction band, and isn't listed."], "host_values": {"lattice_constants_Å": {"HSE06": [3.281], "r²SCAN+rVV10": [3.304], "rev-vdW-DF2": [3.304]}, "bonds_in_HSE06_Å": {"Mo–Se": [2.51]}, "band_gap_eV": {"HSE06": 1.98, "screened hybrid": 2.44, "r²SCAN+rVV10": 1.57, "rev-vdW-DF2": 1.49, "r²SCAN+rVV10 with spin–orbit coupling": 1.46, "G₀W₀ from r²SCAN, on HSE06's structure": 2.18}, "valence_band_from_the_vacuum_eV": {"HSE06": -5.72, "screened hybrid": -5.99, "r²SCAN+rVV10": -5.58, "rev-vdW-DF2": -5.53, "r²SCAN+rVV10 with spin–orbit coupling": -5.48}, "static_screening_length_in_r²SCAN+rVV10_Å": 49.5, "carriers_trapped_by_the_perfect_sheet": {"about": "In the same cells and methods, the sheet with no defect was searched for a pair of holes or of electrons that traps itself, from joined atoms and broken bonds, and in HSE06 for a single carrier, from a few distortions. A positive depth means that they are lower trapped than in the band, and a negative one that the state is metastable. No barrier to trapping was calculated, and none of this was checked against a measurement.", "states": [{"carriers": "an electron", "structure_in_HSE06": "No bond is made or broken. The largest moment is 0.53 μB, on Mo.", "transition": "(0/-1)", "below_the_conduction_band_eV": {"HSE06": -0.29, "screened hybrid": -0.07}}]}, "formation_energy_eV_per_formula_unit": {"HSE06": -2.31, "r²SCAN+rVV10": -2.05, "rev-vdW-DF2": -1.85}}, "formation_energy_when_neutral_eV": {"caution": "Some of these results are doubtful; see the notes after them.", "from hcp Ru": {"HSE06": 3.67, "r²SCAN+rVV10": 4.2, "rev-vdW-DF2": 4.35}, "notes_on_the_results": {"caution": ["At the charge 0 the same atoms were 0.1 eV lower as another defect, in r²SCAN+rVV10, which isn't counted."]}}, "energy_released_as_the_free_neutral_atom_joins_the_sheet_eV": {"HSE06": 1.6, "r²SCAN+rVV10": 2.47, "rev-vdW-DF2": 2.81}, "charge_with_the_Fermi_level_at_mid_gap": {"HSE06": "0", "screened hybrid": "0", "r²SCAN+rVV10": "0", "rev-vdW-DF2": "0"}, "charges_stable_within_the_gap": {"HSE06": [1, 0, -1], "screened hybrid": [1, 0, -1]}, "charge_transition_levels": [{"transition": "(+1/0)", "caution": "Some of these results are doubtful; see the notes after them.", "from_the_vacuum_eV": {"HSE06": -4.9, "screened hybrid": -5.08, "r²SCAN+rVV10": -5.19, "rev-vdW-DF2": -5.39, "r²SCAN+rVV10 with spin–orbit coupling": -5.18}, "above_the_valence_band_eV": {"HSE06": 0.83, "screened hybrid": 0.91, "r²SCAN+rVV10": 0.39, "rev-vdW-DF2": 0.15, "r²SCAN+rVV10 with spin–orbit coupling": 0.3}, "below_the_conduction_band_eV": {"HSE06": 1.15, "screened hybrid": 1.53, "r²SCAN+rVV10": 1.18, "rev-vdW-DF2": 1.35, "r²SCAN+rVV10 with spin–orbit coupling": 1.17}, "notes_on_the_results": {"caution": ["At the charge 0 the same atoms were 0.1 eV lower as another defect, in r²SCAN+rVV10, which isn't counted."]}}, {"transition": "(0/-1)", "caution": "Some of these results are doubtful; see the notes after them.", "from_the_vacuum_eV": {"HSE06": -3.91, "screened hybrid": -4.03, "r²SCAN+rVV10": -4.13, "rev-vdW-DF2": -4.34, "r²SCAN+rVV10 with spin–orbit coupling": -4.12}, "above_the_valence_band_eV": {"HSE06": 1.81, "screened hybrid": 1.95, "r²SCAN+rVV10": 1.45, "rev-vdW-DF2": 1.2, "r²SCAN+rVV10 with spin–orbit coupling": 1.36}, "below_the_conduction_band_eV": {"HSE06": 0.17, "screened hybrid": 0.48, "r²SCAN+rVV10": 0.12, "rev-vdW-DF2": 0.3, "r²SCAN+rVV10 with spin–orbit coupling": 0.11}, "notes_on_the_results": {"caution": ["At the charge 0 the same atoms were 0.1 eV lower as another defect, in r²SCAN+rVV10, which isn't counted."]}}], "agreement_of_the_methods": "HSE06, r²SCAN+rVV10 and rev-vdW-DF2 agree on the sign of the formation energy from the elements, and span 0.68 eV, or 16% of the largest. HSE06, screened hybrid, r²SCAN+rVV10 and rev-vdW-DF2 agree on its charge at mid-gap. From the vacuum, the 4 functionals' (+1/0) levels span 0.49 eV, or 25% of HSE06's gap. From the vacuum, the 4 functionals' (0/-1) levels span 0.43 eV, or 22% of HSE06's gap.", "states": [{"charge": 1, "method": "HSE06", "net_spin_μB": 3, "structure": "One Ru lies 1.51 Å beyond the sheet's outer plane of atoms, in line with a site of Mo along the normal, with 3 Se at 2.48 Å and 1 Mo at 3.13 Å.", "largest_moments_μB": ["Ru 2.40", "Mo 0.08", "Se 0.07", "Se 0.07", "Se 0.07"], "Bader_charges_e": ["Ru +0.47"], "one_electron_levels_in_the_gap_eV": {"HSE06": ["1.79: up, empty, 52% on Mo, 27% on Se, 22% on Ru", "1.66: down, empty, 37% on Mo, 31% on Ru, 31% on Se", "1.76 (×2): down, empty, 38% on Mo, 35% on Ru, 27% on Se"], "r²SCAN+rVV10 with spin–orbit coupling": ["0.88: empty", "0.99 (×2): empty", "1.29: empty"]}, "charge_correction_eV": 0.82, "nearest_atoms": ["Ru 0.00 0.00 3.18", "Se 0.00 1.96 1.68", "Se 1.70 -0.99 1.68", "Se -1.70 -0.99 1.68", "Mo 0.00 -0.01 0.05"]}, {"charge": 0, "method": "HSE06", "net_spin_μB": 2, "structure": "One Ru lies 1.23 Å beyond the sheet's outer plane of atoms, in line with a site of Mo along the normal, with 3 Se at 2.37 Å and 1 Mo at 2.77 Å.", "largest_moments_μB": ["Ru 1.47", "Mo 0.48"], "Bader_charges_e": ["Ru +0.18"], "one_electron_levels_in_the_gap_eV": {"HSE06": ["0.06 (×2): up, filled, 46% on Mo, 28% on Ru, 27% on Se", "0.19: up, filled, 35% on Mo, 33% on Ru, 32% on Se", "0.08 (×2): down, filled, 40% on Ru, 35% on Mo, 24% on Se", "0.51: down, filled, 35% on Ru, 33% on Mo, 32% on Se", "1.83 (×2): down, empty, 46% on Mo, 28% on Se, 25% on Ru"], "r²SCAN+rVV10 with spin–orbit coupling": ["0.04: filled", "0.11 (×2): filled", "0.22: filled", "0.33: filled", "1.12 (×2): empty"]}, "nearest_atoms": ["Ru 0.00 0.00 2.96", "Se 0.00 2.07 1.81", "Se 1.79 -1.03 1.81", "Se -1.79 -1.03 1.81", "Mo 0.00 0.00 0.19"]}, {"charge": -1, "method": "HSE06", "net_spin_μB": 1, "structure": "One Ru lies 1.15 Å beyond the sheet's outer plane of atoms, in line with a site of Mo along the normal, with 3 Se at 2.29 and 2.33 (×2) Å and 1 Mo at 2.73 Å.", "largest_moments_μB": ["Ru 0.86", "Mo 0.17", "Mo -0.09", "Mo -0.08", "Mo 0.06", "Mo 0.05"], "Bader_charges_e": ["Ru +0.03"], "one_electron_levels_in_the_gap_eV": {"HSE06": ["0.11 (×2): up, filled, 50% on Mo, 26% on Se, 24% on Ru", "0.49 (×2): up, filled, 36% on Ru, 35% on Mo, 30% on Se", "0.74: up, filled, 40% on Ru, 36% on Mo, 24% on Se", "0.31: down, filled, 51% on Ru, 25% on Se, 24% on Mo", "0.41: down, filled, 53% on Ru, 24% on Se, 23% on Mo", "0.69: down, filled, 35% on Ru, 33% on Mo, 32% on Se", "1.06: down, filled, 42% on Mo, 35% on Ru, 24% on Se"], "r²SCAN+rVV10 with spin–orbit coupling": ["0.11: filled", "0.18: filled", "0.31: filled", "0.41 (×2): filled", "0.49: filled", "0.57: filled", "0.68: filled", "0.92: filled", "1.28: empty"]}, "charge_correction_eV": 0.7, "nearest_atoms": ["Ru 0.00 0.00 2.88", "Se -1.76 -1.01 1.82", "Se 1.82 -0.99 1.82", "Se 0.05 2.07 1.82", "Mo 0.01 0.01 0.15"], "next_states_found": [{"higher_by_eV": {"HSE06": 0.42}, "net_spin_μB": 3, "structure": "One Ru lies 1.27 Å beyond the sheet's outer plane of atoms, in line with a site of Mo along the normal, with 3 Se at 2.37 Å and 1 Mo at 2.85 Å."}]}], "lowest_neutral_shapes_of_the_search": [{"method": "r²SCAN+rVV10, roughly, in the small cell", "above_the_lowest_eV": 0.0, "net_spin_μB": 2, "structure": "One Ru lies 1.18 Å beyond the sheet's outer plane of atoms, in line with a site of Mo along the normal, with 3 Se at 2.35 Å and 1 Mo at 2.76 Å."}, {"method": "r²SCAN+rVV10, roughly, in the small cell", "above_the_lowest_eV": 0.69, "net_spin_μB": 2, "structure": "One Ru lies 0.91 Å beyond the sheet's outer plane of atoms, in a hollow, with 3 Se at 2.31 Å and 3 Mo at 3.12 and 3.14 (×2) Å."}, {"method": "r²SCAN+rVV10, roughly, in the small cell", "above_the_lowest_eV": 0.9, "net_spin_μB": 2, "structure": "One Ru lies 1.71 Å beyond the sheet's outer plane of atoms, in a hollow, with 3 Se at 2.50 (×2) and 2.51 Å."}], "the_same_neutral_atoms_as_another_defect": {"lower_by_eV": {"HSE06": -0.34, "r²SCAN+rVV10": 0.08}, "method": "HSE06", "net_spin_μB": 0, "structure": "One Se lies 1.31 Å outwards and 0.61 Å sideways from a site of Se, with 1 Ru at 2.24 Å and 1 Mo at 3.06 Å. From it, that site's other neighbours are 2 Mo at 3.91 Å. One Ru lies 0.30 Å inwards and 0.94 Å sideways from a site of Se, with 4 Se at 2.24, 2.56, 2.59 and 3.04 Å and 4 Mo at 2.35, 2.37, 2.98 and 3.14 Å."}, "run_times": ["r²SCAN+rVV10 single point in our DFT code (48 atoms): 16 s on 4 vCPUs (AMD EPYC).", "r²SCAN+rVV10 rough relaxations of the search, up to eight in turn, in our DFT code, 17 runs (49 atoms): 148 to 4,606 s each on 4 vCPUs (AMD EPYC, Intel Xeon).", "relaxations with a learned potential, and not DFT (49 atoms): 6 s on one shared H100.", "relaxations with the learned potential PET-MAD, and not DFT (49 atoms): 140 s on 16 vCPUs (AMD EPYC).", "r²SCAN+rVV10 single point in our DFT code, 6 runs (108 to 109 atoms): 37 to 174 s each on 16 vCPUs (AMD EPYC, Intel Xeon).", "r²SCAN+rVV10 relaxation in our DFT code, 10 runs (109 atoms): 69 to 343 s each on 16 vCPUs (AMD EPYC, Intel Xeon).", "HSE06 single point in our DFT code (108 atoms): 18 s on one H200.", "HSE06 relaxation in our DFT code, 8 runs (109 atoms): 13 to 29 s each on one H200.", "HSE06 relaxation in our DFT code (109 atoms): 274 s on 16 vCPUs (Intel Xeon).", "r²SCAN+rVV10 search for a lower electronic state in our DFT code, 5 runs (109 atoms): 235 to 553 s each on 16 vCPUs (AMD EPYC, Intel Xeon).", "HSE06 search for a lower electronic state in our DFT code, 4 runs (109 atoms): 38 to 60 s each on one H200.", "screened hybrid single point in our DFT code (108 atoms): 23 s on one H200.", "screened hybrid single point with a search for a lower electronic state in our DFT code, 3 runs (109 atoms): 88 to 129 s each on one H200.", "rev-vdW-DF2 single point in our DFT code (108 atoms): 30 s on 16 vCPUs (AMD EPYC).", "rev-vdW-DF2 relaxation with a search for a lower electronic state in our DFT code, 4 runs (109 atoms): 106 to 355 s each on 16 vCPUs (AMD EPYC, Intel Xeon).", "r²SCAN+rVV10 spin–orbit single point in our DFT code (108 atoms): 14 s on one H200.", "r²SCAN+rVV10 spin–orbit single point with a search for a lower electronic state in our DFT code, 3 runs (109 atoms): 34 to 45 s each on one H200.", "HSE06 search for a lower electronic state in our DFT code (109 atoms): 1,476 s on 32 vCPUs (AMD EPYC).", "screened hybrid single point with a search for a lower electronic state in our DFT code (109 atoms): 1,247 s on 32 vCPUs (Intel Xeon).", "r²SCAN+rVV10 spin–orbit single point with a search for a lower electronic state in our DFT code (109 atoms): 721 s on 32 vCPUs (Intel Xeon)."]}